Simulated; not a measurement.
{"film": "amorphous In–Ga oxide (In:Ga = 1:1)", "defect": "none", "method": "Plane-wave PAW DFT in VASP 6.6.1, with the potentials In_d, Ga_d_GW, Zn, O and H, at 450 eV, in a periodic amorphous cell of about 72 metal atoms, made self-consistent at the one k-point (¼, ¼, ¼). Each run begins with a rough one in PBEsol, which in a charged cell gives a BRMIX warning, as it starts from neutral atoms. Every run is a single point at a structure that r²SCAN relaxed in our DFT code, in a cell that a learned potential had quenched. The O K edge is the absorption of X-rays by one O's 1s electron, in the dipole approximation, as the mean of three polarisations. The cell is made self-consistent, without spin, with a whole 1s electron or half of one taken from that O and from the cell, in the meta-GGA r²SCAN or LAK. With that density held, the empty levels are found at four special k-points. A line's energy is its level, plus the cost in total energy of the whole hole in the same functional, plus one constant for each method, which puts crystalline ZnO's highest peak at 537.6 eV, the median of seven published spectra, which span 1.1 eV. Lines are Gaussians, 1 eV wide at half height, and there are no vibrations or excitations of a second electron. Everything is for 528 to 548 eV. The edge is where the cross-section first reaches 0.25 Mb, the mean energy is weighted by it, and a peak is a maximum that stands out by 3% of the highest. An initial-state shift is the depth of r²SCAN's 1s level with no hole, less the mean in the perfect cell. The O were drawn at random. In, Ga and Zn count as bonded to O within 2.65, 2.35 and 2.5 Å, and to H within 2.45, 2.2 and 2.25, and H to O within 1.3.", "film's_making": "The film is modelled by 8 cubic, periodic and stoichiometric cells of 180 atoms, with no surface and no hydrogen of their own. A learned potential cooled each from a melt, at 10 K/ps from 1,900 to 700 K, at no pressure. r²SCAN relaxed the cells to zero pressure, though a cube keeps a shear stress of about 1 GPa, and aged them: it put a vacancy (neutral, and +2) or a proton at each O, or a hydride beside each metal atom, relaxed, undid that and relaxed again, and kept any form that was over 0.04 eV lower with no O–O or metal–metal bond. A wider search can still find lower ones. A sputtered or ALD film isn't made so, and its structure may differ.", "known_errors": "At three sites in r²SCAN with a whole hole, a 3×3×3 mesh in place of the four k-points changed the cross-section by 1% on average, and moved the edge and peaks by at most 0.1 eV, though a faint peak can come or go. No larger cell was tried, and no second code has repeated a spectrum.", "lab_check": "Six measured peaks of crystalline β-Ga₂O₃, In₂O₃ and Mg(OH)₂ were compared with our nearest ones. On the scale that we had fixed beforehand, from the highest peaks of ZnO and MgO, r²SCAN's with a whole hole were 1.0 eV off on average, or 30% of the peaks' spacing, which misses our bar of 15%. That matched different peaks of MgO, so after seeing the spectra we set the scale here on ZnO alone. On it the miss is 0.5 eV (15%) with a whole hole in either functional, which is no fresh test. Half a hole does as well on the oxides, but gives no separate first peak in the hydroxide. The heights weren't checked, and we found no measured spectrum of a film like these or of a defect.", "series": "O K edges: perfect cells of amorphous In–Ga oxide (In:Ga = 1:1)", "cell": {"name": "cell 3", "atoms": "In36 Ga36 O108", "side_Å": 13.2, "film's_density_g/cm³": 6.02}, "atoms": [{"O": "atom 113", "neighbours_(and_how_many_O_each_metal_has)": "Ga at 1.86 Å (5 O), In at 2.05 Å (5 O), In at 2.24 Å (6 O)", "initial-state_shift_in_r²SCAN_eV": -0.19, "cross-section_in_Mb_at_every_0.5_eV_from_528_eV": {"r²SCAN, whole hole": "0.00 0.00 0.00 0.00 0.01 0.06 0.16 0.35 0.67 0.81 0.71 0.70 0.88 0.88 0.61 0.47 0.43 0.40 0.40 0.42 0.48 0.56 0.65 0.82 0.93 0.81 0.68 0.58 0.54 0.50 0.46 0.48 0.46 0.42 0.38 0.39 0.42 0.44 0.42 0.39 0.36"}, "peaks_in_eV_(and_Mb)": {"r²SCAN, whole hole": "532.4 (0.81), 534.2 (0.92), 539.9 (0.93), 546.5 (0.44)", "r²SCAN, half a hole": "532.5 (0.83), 534.4 (1.14), 539.9 (0.97), 546.2 (0.52)", "LAK, whole hole": "532.4 (0.80), 534.1 (0.88), 539.9 (0.89), 546.4 (0.44)"}, "edge_eV": {"r²SCAN, whole hole": 531.29, "r²SCAN, half a hole": 531.19, "LAK, whole hole": 531.24}, "mean_energy_eV": {"r²SCAN, whole hole": 538.86, "r²SCAN, half a hole": 539.07, "LAK, whole hole": 538.83}}, {"O": "atom 150", "neighbours_(and_how_many_O_each_metal_has)": "Ga at 1.84 Å (4 O), Ga at 1.86 Å (4 O), In at 2.17 Å (5 O)", "initial-state_shift_in_r²SCAN_eV": 0.05, "cross-section_in_Mb_at_every_0.5_eV_from_528_eV": {"r²SCAN, whole hole": "0.00 0.00 0.00 0.00 0.00 0.00 0.02 0.07 0.16 0.28 0.45 0.76 1.09 1.19 1.12 0.96 0.83 0.81 0.77 0.74 0.76 0.73 0.62 0.59 0.62 0.59 0.52 0.44 0.40 0.36 0.32 0.30 0.31 0.33 0.35 0.34 0.35 0.37 0.37 0.37 0.38"}, "peaks_in_eV_(and_Mb)": {"r²SCAN, whole hole": "534.4 (1.19)", "r²SCAN, half a hole": "534.8 (1.22), 538.1 (0.98)", "LAK, whole hole": "534.3 (1.12), 540.0 (0.60)"}, "edge_eV": {"r²SCAN, whole hole": 532.36, "r²SCAN, half a hole": 532.42, "LAK, whole hole": 532.34}, "mean_energy_eV": {"r²SCAN, whole hole": 538.59, "r²SCAN, half a hole": 538.97, "LAK, whole hole": 538.55}}, {"O": "atom 101", "neighbours_(and_how_many_O_each_metal_has)": "Ga at 1.89 Å (4 O), Ga at 2.09 Å (5 O), In at 2.16 Å (6 O), In at 2.21 Å (5 O)", "initial-state_shift_in_r²SCAN_eV": 0.47, "cross-section_in_Mb_at_every_0.5_eV_from_528_eV": {"r²SCAN, whole hole": "0.00 0.00 0.00 0.00 0.00 0.00 0.02 0.07 0.15 0.33 0.61 0.82 0.89 0.93 0.87 0.78 0.75 0.74 0.81 0.84 0.81 0.75 0.73 0.79 0.84 0.77 0.62 0.57 0.53 0.46 0.38 0.33 0.28 0.31 0.36 0.36 0.33 0.32 0.31 0.32 0.32"}, "peaks_in_eV_(and_Mb)": {"r²SCAN, whole hole": "534.5 (0.93), 537.4 (0.85), 540.0 (0.84), 545.1 (0.37)", "r²SCAN, half a hole": "534.2 (0.87), 537.3 (0.94), 539.9 (1.11), 544.9 (0.44)", "LAK, whole hole": "534.5 (0.89), 537.3 (0.81), 539.9 (0.78), 545.1 (0.36)"}, "edge_eV": {"r²SCAN, whole hole": 532.32, "r²SCAN, half a hole": 532.15, "LAK, whole hole": 532.27}, "mean_energy_eV": {"r²SCAN, whole hole": 538.75, "r²SCAN, half a hole": 539.1, "LAK, whole hole": 538.74}}, {"O": "atom 162", "neighbours_(and_how_many_O_each_metal_has)": "In at 2.12 Å (5 O), In at 2.17 Å (6 O), In at 2.20 Å (6 O), In at 2.30 Å (6 O)", "initial-state_shift_in_r²SCAN_eV": 0.12, "cross-section_in_Mb_at_every_0.5_eV_from_528_eV": {"r²SCAN, whole hole": "0.00 0.00 0.00 0.00 0.00 0.01 0.05 0.14 0.31 0.68 1.14 1.18 0.84 0.62 0.56 0.67 0.83 0.87 0.82 0.73 0.67 0.69 0.71 0.65 0.58 0.53 0.46 0.39 0.34 0.31 0.29 0.26 0.26 0.27 0.29 0.31 0.33 0.34 0.32 0.32 0.33"}, "peaks_in_eV_(and_Mb)": {"r²SCAN, whole hole": "533.3 (1.24), 536.4 (0.87), 538.8 (0.71)", "r²SCAN, half a hole": "533.2 (1.18), 536.6 (1.06), 538.7 (0.89), 545.9 (0.39)", "LAK, whole hole": "533.2 (1.18), 536.1 (0.83), 538.7 (0.68)"}, "edge_eV": {"r²SCAN, whole hole": 531.87, "r²SCAN, half a hole": 531.77, "LAK, whole hole": 531.86}, "mean_energy_eV": {"r²SCAN, whole hole": 538.16, "r²SCAN, half a hole": 538.33, "LAK, whole hole": 538.14}}, {"O": "atom 152", "neighbours_(and_how_many_O_each_metal_has)": "Ga at 1.88 Å (4 O), In at 2.21 Å (6 O), In at 2.22 Å (6 O), In at 2.36 Å (6 O)", "initial-state_shift_in_r²SCAN_eV": 0.6, "cross-section_in_Mb_at_every_0.5_eV_from_528_eV": {"r²SCAN, whole hole": "0.00 0.00 0.00 0.00 0.00 0.00 0.01 0.02 0.08 0.23 0.52 0.87 1.28 1.55 1.34 0.92 0.74 0.77 0.82 0.79 0.75 0.75 0.68 0.56 0.51 0.48 0.45 0.43 0.38 0.32 0.27 0.23 0.19 0.17 0.17 0.19 0.21 0.25 0.29 0.30 0.30"}, "peaks_in_eV_(and_Mb)": {"r²SCAN, whole hole": "534.5 (1.55), 537.1 (0.82)", "r²SCAN, half a hole": "534.7 (1.46), 537.5 (1.05)", "LAK, whole hole": "534.5 (1.54), 537.0 (0.80)"}, "edge_eV": {"r²SCAN, whole hole": 532.54, "r²SCAN, half a hole": 532.44, "LAK, whole hole": 532.52}, "mean_energy_eV": {"r²SCAN, whole hole": 537.95, "r²SCAN, half a hole": 538.26, "LAK, whole hole": 537.95}}, {"O": "atom 126", "neighbours_(and_how_many_O_each_metal_has)": "Ga at 1.87 Å (4 O), Ga at 1.89 Å (5 O), In at 2.02 Å (5 O)", "initial-state_shift_in_r²SCAN_eV": -0.08, "cross-section_in_Mb_at_every_0.5_eV_from_528_eV": {"r²SCAN, whole hole": "0.00 0.00 0.00 0.00 0.00 0.01 0.05 0.12 0.23 0.32 0.42 0.59 0.80 0.93 0.83 0.73 0.76 0.87 0.96 0.89 0.76 0.69 0.68 0.73 0.76 0.66 0.58 0.57 0.51 0.40 0.32 0.28 0.32 0.35 0.34 0.34 0.33 0.35 0.38 0.38 0.36"}, "peaks_in_eV_(and_Mb)": {"r²SCAN, whole hole": "534.5 (0.93), 537.0 (0.96), 539.9 (0.77)", "r²SCAN, half a hole": "537.0 (1.11), 539.7 (0.96), 544.0 (0.43)", "LAK, whole hole": "534.5 (0.91), 536.9 (0.93), 539.9 (0.73), 544.5 (0.36), 547.1 (0.38)"}, "edge_eV": {"r²SCAN, whole hole": 532.12, "r²SCAN, half a hole": 532.14, "LAK, whole hole": 532.13}, "mean_energy_eV": {"r²SCAN, whole hole": 538.85, "r²SCAN, half a hole": 539.21, "LAK, whole hole": 538.84}}, {"O": "atom 76", "neighbours_(and_how_many_O_each_metal_has)": "Ga at 1.83 Å (4 O), Ga at 1.87 Å (4 O), In at 2.09 Å (5 O)", "initial-state_shift_in_r²SCAN_eV": 0.2, "cross-section_in_Mb_at_every_0.5_eV_from_528_eV": {"r²SCAN, whole hole": "0.00 0.00 0.00 0.00 0.00 0.00 0.01 0.03 0.08 0.18 0.34 0.52 0.72 0.95 1.14 1.08 0.92 1.02 1.29 1.31 0.98 0.69 0.56 0.51 0.48 0.44 0.39 0.37 0.36 0.34 0.34 0.31 0.28 0.30 0.34 0.34 0.34 0.36 0.36 0.33 0.31"}, "peaks_in_eV_(and_Mb)": {"r²SCAN, whole hole": "535.1 (1.15), 537.2 (1.36), 546.7 (0.36)", "r²SCAN, half a hole": "535.2 (0.97), 537.4 (1.66), 546.3 (0.42)", "LAK, whole hole": "535.1 (1.14), 537.1 (1.29), 546.8 (0.34)"}, "edge_eV": {"r²SCAN, whole hole": 532.74, "r²SCAN, half a hole": 532.82, "LAK, whole hole": 532.74}, "mean_energy_eV": {"r²SCAN, whole hole": 538.63, "r²SCAN, half a hole": 539.05, "LAK, whole hole": 538.58}}, {"O": "atom 82", "neighbours_(and_how_many_O_each_metal_has)": "Ga at 1.88 Å (5 O), Ga at 2.05 Å (5 O), In at 2.10 Å (5 O), In at 2.37 Å (6 O)", "initial-state_shift_in_r²SCAN_eV": 0.09, "cross-section_in_Mb_at_every_0.5_eV_from_528_eV": {"r²SCAN, whole hole": "0.00 0.00 0.00 0.00 0.00 0.00 0.01 0.05 0.16 0.38 0.61 0.74 0.84 1.07 1.15 0.77 0.60 0.72 0.67 0.59 0.65 0.71 0.76 0.86 0.87 0.82 0.69 0.52 0.45 0.43 0.37 0.32 0.30 0.30 0.33 0.36 0.41 0.44 0.45 0.41 0.39"}, "peaks_in_eV_(and_Mb)": {"r²SCAN, whole hole": "534.8 (1.18), 536.6 (0.73), 539.8 (0.87), 546.8 (0.45)", "r²SCAN, half a hole": "534.9 (1.19), 540.6 (1.02), 546.5 (0.53)", "LAK, whole hole": "534.8 (1.10), 536.6 (0.70), 540.0 (0.84), 546.7 (0.44)"}, "edge_eV": {"r²SCAN, whole hole": 532.23, "r²SCAN, half a hole": 532.15, "LAK, whole hole": 532.16}, "mean_energy_eV": {"r²SCAN, whole hole": 538.93, "r²SCAN, half a hole": 539.25, "LAK, whole hole": 538.93}}], "mean_spectrum_of_those_atoms": {"cross-section_in_Mb_at_every_0.5_eV_from_528_eV": {"r²SCAN, whole hole": "0.00 0.00 0.00 0.00 0.00 0.01 0.04 0.11 0.23 0.40 0.60 0.77 0.92 1.01 0.95 0.80 0.73 0.77 0.82 0.79 0.73 0.70 0.67 0.69 0.70 0.64 0.55 0.48 0.44 0.39 0.34 0.31 0.30 0.31 0.32 0.33 0.34 0.36 0.36 0.35 0.34", "r²SCAN, half a hole": "0.00 0.00 0.00 0.00 0.01 0.03 0.07 0.14 0.26 0.41 0.56 0.67 0.79 0.95 0.97 0.87 0.83 0.89 0.96 0.96 0.92 0.86 0.84 0.88 0.87 0.81 0.75 0.68 0.60 0.50 0.43 0.39 0.38 0.38 0.38 0.39 0.41 0.42 0.41 0.40 0.39", "LAK, whole hole": "0.00 0.00 0.00 0.00 0.00 0.01 0.05 0.12 0.24 0.41 0.60 0.77 0.91 0.99 0.93 0.79 0.73 0.76 0.79 0.74 0.68 0.65 0.64 0.65 0.67 0.62 0.54 0.48 0.43 0.38 0.34 0.31 0.30 0.31 0.32 0.32 0.34 0.35 0.36 0.34 0.33"}, "peaks_in_eV_(and_Mb)": {"r²SCAN, whole hole": "534.6 (1.02), 537.0 (0.82)", "r²SCAN, half a hole": "534.8 (0.99), 537.2 (0.97), 539.7 (0.89), 546.5 (0.42)", "LAK, whole hole": "534.5 (0.99), 536.9 (0.79), 539.9 (0.67)"}, "edge_eV": {"r²SCAN, whole hole": 532.07, "r²SCAN, half a hole": 531.97, "LAK, whole hole": 532.03}, "mean_energy_eV": {"r²SCAN, whole hole": 538.6, "r²SCAN, half a hole": 538.91, "LAK, whole hole": 538.58}}, "run_times": ["r²SCAN ground state, with core levels and field gradients, in VASP (180 atoms): 501 s on 16 vCPUs (Intel Xeon).", "r²SCAN single point with a core hole, and its absorption at that density, in VASP, 8 runs (180 atoms): 1,770 to 3,029 s each on 16 vCPUs (AMD EPYC, Intel Xeon).", "r²SCAN single point with half a core hole, and its absorption at that density, in VASP, 8 runs (180 atoms): 1,493 to 4,500 s each on 16 vCPUs (AMD EPYC, Intel Xeon).", "LAK single point with a core hole, and its absorption at that density, in VASP, 8 runs (180 atoms): 1,846 to 3,985 s each on 16 vCPUs (AMD EPYC, Intel Xeon).", "LAK ground state, with core levels and field gradients, in VASP (180 atoms): 693 s on 16 vCPUs (Intel Xeon)."]}